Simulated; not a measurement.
{"film": "amorphous Al₃O₃N", "guest": "Y", "charge": "+3", "method": "Plane-wave PAW DFT in our DFT code, at Γ, in fixed periodic cells with one added atom of the guest. Many starts were proposed by a learned potential, and r²SCAN found every structure here, with a cutoff of 330 eV, coarse grids and a held total spin. Energies are single points at those structures, with a free spin and the program's search for lower electronic states, in r²SCAN, r²SCAN+rVV10 and PBEsol at 570 eV, and in HSE06 and DD-PBE0 at 510 eV. (The cutoffs are smooth, and the program's warnings quote their upper ends, 10% higher.) Another method may prefer another site, spin or path than r²SCAN's. DD-PBE0 is PBE0 with 1/ε∞ of exact exchange, here 0.31. A full shell with a wide gap was tested for a magnetic state only in r²SCAN. There is no spin–orbit coupling, and no thermal or zero-point term. A cell's highest filled and lowest empty Kohn–Sham levels are given where they lie at the guest, shifted for its images, which can put them outside the gap.", "cells": "The film is modelled by 6 periodic cells, with no surface, which were chosen from 12 for a low energy and a wide gap. First the learned potential PET-MAD-S 1.6 quenched them from the melt at a median rate of about 60 K/ps, with springs to keep hot anions from pairing. r²SCAN, in an earlier build of our DFT code, then aged each by keeping whichever of over 100 local disturbances lowered it, and r²SCAN+rVV10 relaxed it to zero stress. This record uses 2 of them.", "check_against_measurements": "This film and charge haven't been checked. In the method's main check, which it missed, singly charged ions' barriers in SiO₂ and As₂Se₃ were about a quarter too low. Six looser comparisons were from 56% too low to 31% too high, and four disputed or doubtful measurements were missed by factors of 2 to 9.", "known_errors": "Cells' barriers scatter by a median 21% of their mean. A missed chain leaves a barrier too high, and a missed site too low. Searched twice as hard from another seed, 11 barriers under 2.8 eV moved by a mean of 7% (37% at worst). Higher ones are usually too high: 11 moved by a mean of 12% (39% at worst), mostly downwards. The RPA, at r²SCAN's structures, differed from 113 full shells' barriers by a mean of 4%, and VASP's r²SCAN from 14 barriers by 1%. In cells four times as large, 9 barriers at charge +1 moved by a mean of 1.4%, and 3 other saddles weren't found again. Real films have rarer and deeper traps, and other defects, than a few small cells do.", "film_alone": {"atoms_in_a_cell": {"Al": 48, "N": 16, "O": 48}, "density_g_per_cm3": 3.19, "r²SCAN_permittivity_at_Γ_as_a_median_of_three_cells": {"static": 8.93, "optical": 3.19}, "gap_at_Γ_eV": {"r²SCAN": 3.8, "r²SCAN+rVV10": 3.74, "PBEsol": 3.14, "HSE06": 4.7, "DD-PBE0": 5.99}}, "definitions": "A cell's barrier is the highest top on the lowest chain of hops found that takes the guest from its lowest site to a site at least 10 Å away, and counts from the lowest site. The search, in r²SCAN, pulled the guest from the low sites in many directions, ran elastic bands between some of them, converged the saddles that mattered, and relaxed to both sides of each. The other methods were run only at the first site and r²SCAN's one or two highest tops, so they can miss their own highest. It's that atom's own barrier, with no field and no other defect. The charge is the whole cell's, and the barrier has no correction for its images. The film's strain energy is that of its atoms as they stand, with the guest taken away, over the untouched film. Its lasting change compares the last site with the first, each emptied and relaxed. Two of the film's atoms count as bonded up to 0.33 Å over their covalent radii's sum, unless both are Si, Ge, B or P and they share two or more N, O or C neighbours. A bond is listed as broken or made only if their distance also changes by over 0.5 Å, and a metal's contacts with metals, Si or Ge aren't listed.", "this_charge's_mean_energy_over_the_stablest_at_mid-gap_eV": {"r²SCAN": 0.0, "HSE06": 0.0}, "mean_barrier_eV": {"r²SCAN": 4.65, "r²SCAN+rVV10": 4.65, "PBEsol": 4.29, "HSE06": 4.55, "DD-PBE0": 4.59}, "methods_spread_percent_of_r²SCAN's": 8, "methods_agree_on_the_cells'_order": true, "rates": {"about": "log₁₀ of the rate a second of such a move, from each method's mean barrier, with an assumed prefactor of 10¹³ a second, no field, and the film and the charge unchanged. An error of 0.2 eV is 1.5 powers of ten at 400 °C.", "100 °C": {"r²SCAN": -49.8, "r²SCAN+rVV10": -49.8, "PBEsol": -44.9, "HSE06": -48.5, "DD-PBE0": -49.0, "r²SCAN's_slowest_and_fastest_cells": [-51.9, -47.7]}, "400 °C": {"r²SCAN": -21.8, "r²SCAN+rVV10": -21.8, "PBEsol": -19.1, "HSE06": -21.1, "DD-PBE0": -21.4, "r²SCAN's_slowest_and_fastest_cells": [-23.0, -20.6]}}, "by_cell": {"cell 1": {"search": "5 paths that a learned potential proposed, 203 pulls and 10 bands met 111 sites and 33 converged saddles, in 8,851 force calls, of which the last 4,643 gained little or nothing.", "barrier_eV": {"r²SCAN+rVV10": 4.78, "PBEsol": 4.35, "HSE06": 4.75, "DD-PBE0": 4.82}, "r²SCAN": {"lowest_site": {"film's_bonds_changed": {"broken": {"Al–N": 3, "Al–O": 5}, "made": {"Al–O": 7, "Al–N": 3}}, "neighbours_Å": "O 2.15, O 2.18, O 2.31, O 2.33, N 2.34, O 2.39, O 2.50", "guest's_Bader_charge_e": 2.2, "cell's_moment_μB": 0, "highest_filled_level": {"over_the_film's_valence_edge_eV": -1.67, "share_on_the_guest": 0.04}, "film's_strain_energy_eV": 5.47, "atoms_within_3.6_Å_of_the_guest_xyz": "O 0.07 -2.14 -0.08; O 2.07 0.64 0.18; O -1.84 0.97 -1.01; O -0.54 2.09 0.89; N -1.94 -0.59 1.18; O 1.14 -0.49 -2.04; O 0.55 2.01 -1.38; Al -1.83 -2.18 0.21; Al -2.62 1.02 0.65; Al 2.37 0.78 -1.60; Al 1.09 2.86 0.27; Al -1.17 2.68 -0.99; Al 1.28 -2.39 -1.50; O -2.11 -1.83 -1.53; O 0.15 -1.48 2.87; O 0.73 1.07 3.04; O 2.42 -1.92 1.48; Al -0.98 1.90 2.68; Al 3.20 -0.13 1.31; Al -1.60 -1.04 2.92; Al 0.10 -0.51 -3.55"}, "highest_top": {"distance_from_the_lowest_site_Å": 2.1, "film's_bonds_changed_since_then": {"broken": {"Al–O": 9, "Al–N": 3}, "made": {"Al–N": 3, "Al–O": 9}}, "neighbours_Å": "O 2.01, O 2.10, N 2.36, O 2.38, O 2.43, O 2.48, O 2.60, Al 2.65, O 3.01", "guest's_Bader_charge_e": 2.12, "cell's_moment_μB": 0, "film's_strain_energy_eV": 7.76, "atoms_within_3.6_Å_of_the_guest_xyz": "O -1.71 -0.41 0.97; O 1.35 1.56 0.38; N -1.24 -0.89 -1.80; O 2.17 -0.91 -0.35; O 0.63 -1.79 1.52; O -0.70 1.89 -1.44; O 1.06 0.46 -2.33; Al 1.40 -1.26 -1.87; Al 1.41 2.02 -1.39; Al -2.63 -0.97 -0.42; O 0.12 1.30 2.71; Al -0.77 0.58 -2.87; Al -1.83 0.73 2.38; Al 3.03 0.52 0.47; Al 0.88 -0.57 2.94; Al -1.19 -2.21 1.91; O -1.67 -2.72 0.21; O 0.94 -2.92 -1.19; O 2.50 -0.07 2.15; Al 1.98 -2.65 0.47; Al 1.52 2.36 2.04; O -3.37 0.71 -0.63; N -1.07 -0.81 3.24; Al -2.54 1.92 -1.63"}, "hops": [{"top_eV": 2.42, "neighbours_at_the_top_Å": "O 2.13, O 2.14, O 2.19, O 2.30, O 2.38, O 2.80, N 2.83, N 2.97", "next_site_eV": 0.54, "neighbours_there_Å": "O 2.10, O 2.21, N 2.26, O 2.37, O 2.39, O 2.41, O 2.53, O 2.57, O 3.02", "guest_moves_Å": 2.6, "film's_largest_move_Å": 3.0, "lesser_sites_passed": 6}, {"neighbours_at_the_top_Å": "O 2.01, O 2.10, N 2.36, O 2.38, O 2.43, O 2.48, O 2.60, Al 2.65, O 3.01", "next_site_eV": 2.1, "neighbours_there_Å": "O 2.10, O 2.13, O 2.14, O 2.15, O 2.33, O 2.43, O 3.04", "guest_moves_Å": 3.3, "film's_largest_move_Å": 2.4, "lesser_sites_passed": 1}, {"top_eV": 3.06, "neighbours_at_the_top_Å": "O 2.02, O 2.11, O 2.23, O 2.26, O 2.31, O 2.53, O 3.00", "next_site_eV": 2.18, "neighbours_there_Å": "O 2.03, O 2.10, O 2.19, O 2.25, O 2.35, O 2.65", "guest_moves_Å": 0.3, "film's_largest_move_Å": 1.3, "lesser_sites_passed": 3}, {"top_eV": 3.7, "neighbours_at_the_top_Å": "O 2.15, O 2.20, O 2.34, O 2.43, O 2.47, O 2.57, O 2.81, N 2.97", "next_site_eV": 2.39, "neighbours_there_Å": "O 2.13, O 2.14, O 2.17, O 2.33, N 2.40, O 2.45", "guest_moves_Å": 2.7, "film's_largest_move_Å": 2.0, "lesser_sites_passed": 5}, {"top_eV": 3.65, "neighbours_at_the_top_Å": "O 2.04, O 2.22, N 2.26, O 2.52, O 2.57, O 2.79, O 2.83, O 2.87", "next_site_eV": 1.64, "neighbours_there_Å": "O 2.14, N 2.30, O 2.37, N 2.38, N 2.44, O 2.75, N 2.89", "guest_moves_Å": 2.8, "film's_largest_move_Å": 1.3, "lesser_sites_passed": 1}, {"top_eV": 3.87, "neighbours_at_the_top_Å": "O 2.01, N 2.19, N 2.24, O 2.53, Al 2.67, N 2.79, N 2.86", "next_site_eV": 1.39, "neighbours_there_Å": "O 2.12, O 2.13, N 2.20, N 2.45, O 2.46, N 2.62, O 2.79, Al 2.82, O 2.91", "guest_moves_Å": 2.8, "film's_largest_move_Å": 2.1, "lesser_sites_passed": 6}], "film's_bonds_changed_at_the_end": {"broken": {"Al–O": 6, "Al–N": 3}, "made": {"Al–N": 1, "Al–O": 6}}, "lasting_change_in_the_film_eV": 0.51}}, "cell 2": {"search": "6 paths that a learned potential proposed, 233 pulls and 7 bands met 101 sites and 27 converged saddles, in 9,195 force calls, of which the last 4,902 gained little or nothing.", "barrier_eV": {"r²SCAN": 4.49, "r²SCAN+rVV10": 4.52, "PBEsol": 4.23, "HSE06": 4.36, "DD-PBE0": 4.37}, "r²SCAN": {"lowest_site": {"film's_bonds_changed": {"broken": {"Al–O": 7, "Al–N": 1}, "made": {"Al–O": 5}}, "neighbours_Å": "O 2.15, N 2.27, O 2.27, O 2.31, O 2.35, O 2.46", "guest's_Bader_charge_e": 2.23, "cell's_moment_μB": 0, "film's_strain_energy_eV": 5.88, "atoms_within_3.6_Å_of_the_guest_xyz": "O -1.92 0.87 0.41; N 0.57 -2.18 0.27; O 1.48 0.00 1.73; O 1.44 1.09 -1.43; O -0.07 2.33 0.31; O -1.49 -0.83 -1.77; Al 0.33 2.42 -1.45; Al 1.35 -1.76 1.92; O -0.47 -1.24 2.82; Al 1.81 -2.30 -1.10; Al -3.14 -0.27 -0.05; O -0.86 1.87 -2.58; Al -1.84 2.61 0.95; O 0.86 -1.92 -2.58; N -2.64 -1.98 0.51; Al 1.47 1.45 2.69; Al -1.15 0.19 -3.21; Al -1.86 -2.57 -1.30; O 3.13 -1.06 -0.94; Al 3.02 0.46 -1.86; Al -1.87 -2.12 2.20"}, "highest_top": {"distance_from_the_lowest_site_Å": 8.4, "film's_bonds_changed_since_then": {"broken": {"Al–O": 10}, "made": {"Al–O": 11, "Al–N": 1}}, "neighbours_Å": "O 2.01, O 2.09, O 2.36, O 2.43, O 2.44, O 2.70, N 2.94, O 3.15", "guest's_Bader_charge_e": 2.21, "cell's_moment_μB": 0, "film's_strain_energy_eV": 9.38, "atoms_within_3.6_Å_of_the_guest_xyz": "O -0.20 -0.19 1.99; O 1.78 -1.09 -0.10; O -0.46 2.30 0.27; O -1.81 0.69 -1.46; O 0.79 0.07 -2.31; Al 1.28 -1.61 -1.70; O 1.87 1.45 1.30; Al -2.25 1.82 0.09; N -0.49 -2.11 -1.99; Al -0.89 -0.48 -2.85; Al 1.00 0.84 2.77; O -2.56 -1.84 0.04; O 1.59 2.41 -1.65; N -2.90 0.88 1.56; Al -1.78 -0.13 2.90; Al 0.08 3.19 -1.21"}, "hops": [{"top_eV": 4.28, "neighbours_at_the_top_Å": "O 2.09, O 2.17, O 2.22, O 2.36, N 2.47, O 2.54, Al 2.79", "next_site_eV": 2.95, "neighbours_there_Å": "O 2.11, O 2.15, O 2.19, O 2.22, N 2.42, O 2.47", "guest_moves_Å": 2.9, "film's_largest_move_Å": 1.8, "lesser_sites_passed": 3}, {"top_eV": 4.14, "neighbours_at_the_top_Å": "O 2.07, O 2.09, O 2.11, O 2.15, O 2.78, O 2.90, N 3.04", "next_site_eV": 1.47, "neighbours_there_Å": "O 2.17, O 2.23, N 2.32, O 2.40, O 2.44, O 2.71, N 2.92", "guest_moves_Å": 3.1, "film's_largest_move_Å": 1.6, "lesser_sites_passed": 1}, {"top_eV": 2.94, "neighbours_at_the_top_Å": "O 2.15, O 2.16, O 2.19, N 2.28, O 2.55, O 2.66, N 3.17", "next_site_eV": 1.16, "neighbours_there_Å": "O 2.09, O 2.15, O 2.15, O 2.35, O 2.48, O 2.70, O 2.96", "guest_moves_Å": 4.8, "film's_largest_move_Å": 2.3, "lesser_sites_passed": 6}, {"top_eV": 2.95, "neighbours_at_the_top_Å": "O 2.06, O 2.21, O 2.25, O 2.29, O 2.52, O 2.63, O 2.81, O 2.91", "next_site_eV": 2.07, "neighbours_there_Å": "O 2.04, O 2.18, O 2.28, O 2.32, O 2.35, O 2.90, O 2.93, O 2.96", "guest_moves_Å": 0.7, "film's_largest_move_Å": 2.3}, {"top_eV": 3.15, "neighbours_at_the_top_Å": "O 2.01, O 2.15, O 2.25, O 2.48, O 2.58, O 2.60, O 2.95, O 2.97, O 3.16", "next_site_eV": 2.16, "neighbours_there_Å": "O 2.12, O 2.20, O 2.28, O 2.31, O 2.40, N 2.62, O 2.65, O 2.77", "guest_moves_Å": 1.7, "film's_largest_move_Å": 1.2, "lesser_sites_passed": 2}, {"top_eV": 4.49, "neighbours_at_the_top_Å": "O 2.01, O 2.09, O 2.36, O 2.43, O 2.44, O 2.70, N 2.94, O 3.15", "next_site_eV": 0.0, "neighbours_there_Å": "O 2.15, N 2.27, O 2.27, O 2.31, O 2.35, O 2.46", "guest_moves_Å": 4.0, "film's_largest_move_Å": 2.2, "lesser_sites_passed": 4}], "film's_bonds_changed_at_the_end": "none", "lasting_change_in_the_film_eV": 0.0}}}, "run_times": ["further relaxations at one charge, in r²SCAN at the searches' cutoff, in our DFT code, 2 runs (113 atoms): 51 to 57 s each on one H100.", "a stretch of the search for hops, in r²SCAN at the searches' cutoff, in our DFT code, 4 runs (113 atoms): 281 to 493 s each on one H100.", "searches for saddles and their ends with a learned potential, and not DFT, 4 runs (113 atoms): 613 to 764 s each on one shared H100.", "saddles from proposed paths, in r²SCAN at the searches' cutoff, in our DFT code, 2 runs (113 atoms): 91 to 123 s each on one H100.", "single points in r²SCAN, with the search for lower states, in our DFT code, 8 runs (112 to 113 atoms): 91 to 496 s each on 8 vCPUs (AMD EPYC 9755).", "single points in r²SCAN, then r²SCAN+rVV10, then PBEsol, with the search for lower states, in our DFT code, 4 runs (113 atoms): 102 to 150 s each on 8 vCPUs (AMD EPYC 9755).", "single points in HSE06, then DD-PBE0, with the search for lower states, in our DFT code, 4 runs (113 atoms): 14 to 24 s each on one H100.", "relaxations of the film with the guest taken out, in r²SCAN at the searches' cutoff, in our DFT code, 2 runs (112 atoms): 404 to 450 s each on 4 vCPUs (AMD EPYC 9755)."]}